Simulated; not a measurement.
{"formula": "TiTaMo4", "space_group": "Cmmm", "property": "plasma frequency and Fermi velocity", "method": {"name": "r²SCAN", "program": "The DFT code and BoltzTraP2 26.3.1", "known_error": "In our tests on 28 metals, its plasma frequencies missed the measured ones by 13% in the median and were mostly too high, most of all in the magnets Fe and FeSn, at 1.7 and 2.6 times the measured."}, "notes": ["BoltzTraP2 interpolated the bands from 360 irreducible k-points. The sums over the Fermi surface are at 300 K, without spin–orbit coupling. The plasma frequency is Drude's, unscreened. All electrons are taken to have one mean free path λ, which isn't calculated. Correlations that make electrons heavier are left out."], "values": {"plasma_frequency_eV": 6.28, "rms_fermi_velocity_1e5_m_per_s": 6.86, "resistivity_times_mean_free_path_1e-16_ohm_m2": 8.87, "lowest_plasma_frequency_eV": 4.87, "highest_plasma_frequency_eV": 6.97, "resistivity_times_mean_free_path_along_best_axis_1e-16_ohm_m2": 7.28, "resistivity_times_mean_free_path_along_worst_axis_1e-16_ohm_m2": 14.4}, "structure": {"cell": {"a": 4.467, "b": 9.619, "c": 4.468}, "sites": [["Ti", "2a", 0, 0, 0], ["Ta", "2c", 0.5, 0, 0.5], ["Mo", "4i", 0, 0.3269, 0], ["Mo", "4j", 0, 0.1715, 0.5]], "relaxed_in": "r²SCAN", "starting_structure": "a calculated one from the Alexandria database"}, "ground_state": {"method": "r²SCAN", "program": "dft", "energy_above_hull_meV_per_atom": 0, "magnetic_order": "none"}, "notes_on_the_results": {"notes": ["The plasma frequency is 6.97 eV along c, 6.78 along a and 4.87 along b, with a root mean square of 6.28. On their own k-mesh, these sums have 0.51 states per eV and atom at the Fermi level.", "The resistivity times λ is 7.28 × 10⁻¹⁶ Ω m² along c, 7.60 along a and 14.4 along b, with a harmonic mean of 8.87."]}, "run_times": {"this_property": ["r²SCAN single point with band energies, 2 runs (6 atoms, 480 k-points): 14 s (bands at 150 k-points) and 21 s (bands at 320 k-points) on 4 vCPUs (AMD EPYC).", "r²SCAN single point with band energies (6 atoms, 480 k-points, bands at 360 k-points): 7 s on 16 vCPUs (AMD EPYC).", "BoltzTraP2, band interpolation and Boltzmann transport, 2 runs (6 atoms, 7 bands): 12 s (150 irreducible k-points) and 13 s (360 irreducible k-points) on 4 vCPUs (AMD EPYC).", "Together these used 5.9 vCPU-minutes."]}}